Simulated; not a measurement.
{"formula": "Ca4FeN4", "space_group": "Ibca", "property": "altermagnetism and spin splitting", "method": {"name": "r²SCAN", "program": "dft", "known_error": "Its classing of a given order agreed with a second analysis for all 137 antiferromagnets in our tests, and r²SCAN overstated the largest splitting by 40% in the one metal that we set against photoemission (Yang et al., arXiv:2405.12575)."}, "notes": ["These values belong to the calculated collinear order, which may well not be the real one, and another order would have others.", "In the calculated order, spins are opposed in all of the Fe–Fe pairs at 4.87 Å and in none at 4.92 Å. The real crystal's pattern can be another.", "The remaining notes are on the crystal's structure and ground state.", "r²SCAN can choose the wrong magnetic order, or give one to a crystal that really has none."], "caution": "Some of these results are doubtful; see the notes after them.", "structure": {"cell": {"a": 6.826, "b": 6.938, "c": 22.241}, "sites": [["Ca", "8d", 0.25, 0.0021, 0], ["Ca", "8e", 0, 0.25, 0.1107], ["Ca", "16f", 0.1711, 0.1022, 0.3067], ["Fe", "8e", 0, 0.25, 0.4217], ["N", "8e", 0, 0.25, 0.2205], ["N", "8e", 0, 0.25, 0.4992], ["N", "16f", 0.1501, 0.1, 0.8826]], "relaxed_in": "r²SCAN", "starting_structure": "a calculated one from the Open Quantum Materials Database"}, "values": {"is_altermagnet": true, "largest_spin_moment_within_a_sphere_μB": 1.49, "wave_type": "d", "mean_splitting_in_the_top_1_eV_of_filled_states_eV": 0.032, "mean_splitting_in_the_bottom_1_eV_of_empty_states_eV": 0.047, "largest_splitting_in_those_filled_states_eV": 0.167, "is_clearly_below_other_sorts_of_order": false, "best_other_order_less_best_altermagnet_meV_per_magnetic_atom": -0.2}, "measured": ["Measured: ordered moment 1.92 μB (orthorhombic Ibca, for Fe, 1.5 K, neutron powder diffraction)."], "ground_state": {"method": "r²SCAN", "program": "dft", "energy_above_hull_meV_per_atom": 0, "magnetic_order": "antiferromagnetic"}, "notes_on_the_results": {"notes": ["It is an altermagnet, of d-wave type. No translation or inversion takes one spin's atoms to the other's, but a twofold rotation does. So the two spins' bands are split, with a sign that changes across two surfaces through Γ. Of the orders that were searched, the best that isn't an altermagnet lies within 0.5 meV per Fe of it, which is too close to rank. That compares the best order of each sort on the structure and k-points of the search's rougher runs, and so leaves out what each gains by relaxing. The two oppose about the same shares of the near pairs of spins, so a list of orders by those shares may show them as one. An order that alternates from cell to cell is no altermagnet. For each of the 4 distinct ways to double the cell, the one that is most like this order was also run, with no atom moved from this order's own relaxed structure. The lowest of those, which alternates across the (001) planes, lies within 0.5 meV per Fe of it, which is too close to rank. The energy that is given for the best other order counts the lowest of the doubled cells too.", "The splittings leave out spin–orbit coupling, and are between each band and the same band of the other spin at its k-point. A mean splitting is over a mesh of 251 k-points that is skewed to keep off the planes where symmetry allows no splitting. The largest splitting found in the top 1 eV of the filled states is 0.17 eV, between −0.51 and −0.34 eV from the valence top, at a point near k = (0.25, 0.23, 0.8). Bands are paired in order of energy, which understates a splitting where they cross. Here k is in the reciprocal axes of the conventional cell.", "The remaining notes are on the crystal's structure and ground state.", "Without a U, the gap in r²SCAN of a compound with moments on an open d shell can be several times too narrow."]}, "run_times": {"this_property": ["r²SCAN single point with band energies (36 atoms, 72 k-points, bands at 125 k-points, spin-polarised): 2.2 min on 16 vCPUs (AMD EPYC).", "r²SCAN single point, 5 runs (spin-polarised): from 38 s (36 atoms, 72 k-points) to 85 s (72 atoms, 36 k-points) on 16 vCPUs (AMD EPYC), summing to 5.1 min.", "Together these used 1.9 vCPU-hours."]}}